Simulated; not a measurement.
{"guest": "Br", "face": "CoAl(110)", "about": "Br in place of Co, from the face inwards. That bears on whether it gathers at the face of a growing film of CoAl, or is buried in it. The face was cut from the crystal with a = 2.84 Å, with Al and Co outermost. It's the face that NiAl and RhAl have lowest in rev-vdW-DF2, and its surface energy is 5% above that of CoAl's own lowest, (210), at the middle of the film's range of chemical potentials. In r²SCAN+rVV10 a thinner clean slab has a lower magnetic state, which isn't used.", "method": "Plane-wave PAW DFT in VASP 6.6.1, with its usual datasets at 450 eV. rev-vdW-DF2 made the structures, from the proposals of the learned potential PET-MAD. RPBE, BEEF-vdW and r²SCAN+rVV10 are single points on those, with all lengths scaled to each one's own lattice. The face is an ideal one, in a small cell with no other defect, and energies are electronic unless they say otherwise. The slab is Al36Co36, 10.1 Å thick with its lowest 24 atoms held, in a cell of 0.68 nm² by 23.5 Å. Its k-mesh is 3×3 for structures and 4×4 shifted for energies, which are extrapolated from a Gaussian smearing of 0.2 eV, and have a dipole correction. The slab's runs have no spin, and each state was tested for a magnet from one start in rev-vdW-DF2. Against rev-vdW-DF2's, lengths are +1.3% in RPBE, +0.7% in BEEF-vdW, -0.7% in r²SCAN+rVV10. The guest is counted from HBr less ½ H2, in the gas, and the atom that it replaces from ferromagnetic solid Co, which needn't be in equilibrium with this compound.", "search": "One Co atom was replaced in each of 3 of its planes. At each site, PET-MAD relaxed 32 starts up to 1.5 Å off the site, and DFT the lowest one or two that stayed within 2.4 Å of it and left the other atoms on theirs. Any structure in which whole planes of the film had slid was set aside, even if lower, since these values are for the unfaulted film. The guest may be lower between the atoms, on top of the face, or where a neighbour has filled the site, none of which is sought here, and nor is any barrier.", "known_errors": ["Our check against measurements, mostly quoted ones, had only lone atoms in pure metals, with no halogen and only two on a lattice site. It added the interstitials' zero-point energies. For the deepest H's energy against the enthalpy of solution in the bulk, in 14 cases (H), rev-vdW-DF2 was off by a mean 0.11 eV (24% of their mean size), and by 21% in the changes between them, which met our mark. The first figure is 42% in RPBE, 52% in BEEF-vdW and 23% in r²SCAN+rVV10. For the face's state against the deepest, beside the enthalpy of segregation, in 15 cases (C, S, Si and H), rev-vdW-DF2 was off by a mean 0.29 eV (23% of their mean size), and by 56% in the changes between them, which missed our mark. The first figure is 25% in RPBE, 25% in BEEF-vdW and 30% in r²SCAN+rVV10. Those on a lattice site were off by 0.70 eV (50%) and 0.75 eV (79%), against measurements that we had marked beforehand as weak.", "In random samples, the differences between a case's states and tops moved by a mean 0.01 eV (1% of their mean size) and at most 0.10 eV, in 174 cases, with two more k-points each way in rev-vdW-DF2. Lone atoms' formation energies then moved by a mean 0.01 eV (1% of their mean size) and at most 0.14 eV, in 171 cases. The Bader charges' grid wasn't tested.", "Our DFT code, a second code with its own datasets, differed on the energies between states and tops by a mean 0.02 eV (1% of their mean size) and at most 0.14 eV, in 122 cases, and in r²SCAN+rVV10 by a mean 0.02 eV (1% of their mean size) and at most 0.15 eV, in 122 cases. It didn't repeat the formation energies.", "On lattice sites, a larger slab moved those differences in rev-vdW-DF2 by a mean 0.11 eV (13% of their mean size) and at most 0.53 eV, in 18 cases, and the formation energies by a mean 0.09 eV (5% of their mean size) and at most 0.59 eV, in 20 cases.", "Between the atoms, a larger slab moved those differences in rev-vdW-DF2 by a mean 0.08 eV (4% of their mean size) and at most 0.37 eV, in 9 cases, and the formation energies by a mean 0.05 eV (4% of their mean size) and at most 0.20 eV, in 9 cases.", "With three times the starts, on the same potential, 1 of 119 states and 1 of 15 tops were new or over 0.05 eV lower."], "sites": [{"site_under_the_outermost_atoms_Å": 0.2, "the_guest_lies": "beside or over the vacancy, rather than in it", "formation_energy_eV": {"rev-vdW-DF2": -1.33, "RPBE": -0.78, "BEEF-vdW": -1.03, "r²SCAN+rVV10": -1.45, "range": "0.67 eV, 58% of their mean size", "signs": "agree"}, "energy_over_that_at_4.1_Å_eV": {"rev-vdW-DF2": -6.77, "RPBE": -6.74, "BEEF-vdW": -6.88, "r²SCAN+rVV10": -7.72, "range": "0.98 eV, 14% of their mean size", "signs": "agree"}, "in_rev-vdW-DF2": {"move_off_the_site_Å": 2.31, "height_over_the_clean_face's_outermost_atoms_Å": 1.69, "nearest_neighbours_Å": {"Co": [2.43], "Al": [2.7, 2.71]}, "bader_charge_e": -0.66, "largest_move_of_a_film_atom_Å": 0.11, "it_and_its_neighbours_Å": "Br 0.00 0.00 1.69; Co -0.51 1.49 -0.16; Al -1.98 -0.57 -0.05; Al 1.91 0.80 -0.05"}}, {"site_under_the_outermost_atoms_Å": 2.1, "the_guest_lies": "beside or over the vacancy, rather than in it", "formation_energy_eV": {"rev-vdW-DF2": 3.94, "RPBE": 4.64, "BEEF-vdW": 4.47, "r²SCAN+rVV10": 4.58, "range": "0.70 eV, 16% of their mean size", "signs": "agree"}, "energy_over_that_at_4.1_Å_eV": {"rev-vdW-DF2": -1.51, "RPBE": -1.32, "BEEF-vdW": -1.38, "r²SCAN+rVV10": -1.69, "range": "0.37 eV, 25% of their mean size", "signs": "agree"}, "in_rev-vdW-DF2": {"move_off_the_site_Å": 0.89, "height_over_the_clean_face's_outermost_atoms_Å": -1.35, "nearest_neighbours_Å": {"Co": [2.36, 2.37, 2.45], "Al": [2.55, 2.55, 2.56, 2.73, 2.82, 2.84]}, "bader_charge_e": -0.92, "largest_move_of_a_film_atom_Å": 0.92, "it_and_its_neighbours_Å": "Br 0.00 0.00 -1.35; Co 1.98 0.31 -0.11; Co -1.75 -0.99 -0.10; Co -0.78 2.21 -2.08; Al 1.68 1.75 -2.14; Al -2.41 0.26 -2.15; Al -0.39 1.17 0.89; Al 0.68 -1.91 0.47; Al -1.26 -2.40 -2.10; Al 2.52 -1.09 -2.10"}}, {"site_under_the_outermost_atoms_Å": 4.1, "the_guest_lies": "in the site", "formation_energy_eV": {"rev-vdW-DF2": 5.45, "RPBE": 5.96, "BEEF-vdW": 5.85, "r²SCAN+rVV10": 6.27, "range": "0.82 eV, 14% of their mean size", "signs": "agree"}, "in_rev-vdW-DF2": {"move_off_the_site_Å": 0.38, "height_over_the_clean_face's_outermost_atoms_Å": -3.78, "nearest_neighbours_Å": {"Al": [2.51, 2.55, 2.58, 2.58, 2.64, 2.66, 2.75, 2.85], "Co": [2.62, 2.63, 2.69, 3.02]}, "bader_charge_e": -1.1, "largest_move_of_a_film_atom_Å": 0.42, "it_and_its_neighbours_Å": "Br 0.00 0.00 -3.78; Al -0.49 1.37 -1.74; Al 1.54 2.01 -4.11; Al 0.56 -1.59 -1.83; Al -2.50 0.58 -4.11; Co 1.90 0.55 -2.07; Co -1.84 -0.76 -2.06; Al -1.41 -2.21 -4.10; Al 2.51 -0.84 -4.10; Co -0.90 2.52 -4.05; Al -0.45 1.23 -6.20; Al 0.52 -1.48 -6.16; Co 1.00 -2.83 -4.07"}}], "doubts": ["Some of these results are doubtful; see the notes after them."], "notes_on_the_results": {"doubts": ["The state at 2.1 Å isn't the lowest that was found. A structure with one of the film's atoms moved by over 1.5 Å lies 2.31 eV lower, in rev-vdW-DF2 on the structures' mesh, and such structures weren't sought for themselves."]}, "run_times": ["a search with the learned potential PET-MAD, 4 runs (72 atoms): 66 to 87 s each on 16 vCPUs (AMD EPYC).", "rev-vdW-DF2 single point on a slab in our DFT code, 4 runs (72 atoms): 41 to 46 s each on 16 vCPUs (AMD EPYC, Intel Xeon).", "r²SCAN+rVV10 single point on a slab in our DFT code, 4 runs (72 atoms): 120 to 313 s each on 16 vCPUs (AMD EPYC, Intel Xeon)."]}